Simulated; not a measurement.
{"formula": "Er2Pt", "space_group": "Pnma", "property": "plasma frequency and Fermi velocity", "method": {"name": "r²SCAN", "program": "Our DFT code and BoltzTraP2 26.3.1", "known_error": "In our tests on 28 metals, its plasma frequencies missed the measured ones by 13% in the median and were mostly too high, most of all in the magnets Fe and FeSn, at 1.7 and 2.6 times the measured."}, "notes": ["BoltzTraP2 interpolated the bands from 330 irreducible k-points. The sums over the Fermi surface are at 300 K, without spin–orbit coupling. The plasma frequency is Drude's, unscreened. All electrons are taken to have one mean free path λ, which isn't calculated. Correlations that make electrons heavier are left out.", "The remaining notes are on the crystal's structure and ground state.", "Er is calculated as trivalent, with its 4f electrons held in the core, so their moment and levels are left out. Its PAW file is pslibrary's, regenerated with an added f projector that was set by agreement with VASP.", "The ground state's values with spin–orbit coupling are our DFT code's without it, plus the changes that VASP finds in r²SCAN, since our DFT code can't add it with our PAW files that hold 4f electrons in the core."], "values": {"plasma_frequency_eV": 2.57, "rms_fermi_velocity_1e5_m_per_s": 2.67, "resistivity_times_mean_free_path_1e-16_ohm_m2": 21.4, "lowest_plasma_frequency_eV": 1.83, "highest_plasma_frequency_eV": 3.15, "resistivity_times_mean_free_path_along_best_axis_1e-16_ohm_m2": 14.2, "resistivity_times_mean_free_path_along_worst_axis_1e-16_ohm_m2": 37.2}, "structure": {"cell": {"a": 7.03, "b": 4.72, "c": 8.655}, "sites": [["Er", "4c", 0.009, 0.25, 0.1672], ["Er", "4c", 0.1437, 0.25, 0.581], ["Pt", "4c", 0.2412, 0.25, 0.9076]], "relaxed_in": "r²SCAN", "starting_structure": "a measured one from the Crystallography Open Database"}, "ground_state": {"method": "r²SCAN", "program": "our DFT code", "energy_above_hull_meV_per_atom": 0, "magnetic_order_without_4f_moments": "none"}, "repeats": [{"of": "a sum over the Fermi surface", "report": ["Fermi surface at 300 K, on the structure that our DFT code relaxed, by BoltzTraP2 on VASP's bands in r²SCAN without spin–orbit coupling.", "The plasma frequency is 3.15 eV along b, 2.54 along c and 1.82 along a, with a root mean square of 2.56. The root-mean-square velocity is 2.67 × 10⁵ m/s. On its own k-mesh and at 300 K, this sum has 0.84 states per eV and atom at the Fermi level.", "With one mean free path for all electrons, the resistivity times that path is 14.2 × 10⁻¹⁶ Ω m² along b, 23.2 along c and 37.4 along a, with a harmonic mean of 21.4.", "Each run chooses its own uniform k-mesh, which here has 1,980 points, so part of any difference from another run may be the mesh's.", "The f projector that our DFT code uses for Er was set by agreement with VASP, so the two codes aren't wholly independent here."], "run_times": {"this_calculation": ["BoltzTraP2, band interpolation and Boltzmann transport, 3 runs (12 atoms, 8 bands): from 2 s (60 irreducible k-points) to 4 s (330 irreducible k-points) on 4 vCPUs (AMD EPYC), summing to 9 s."]}}], "notes_on_the_results": {"notes": ["The plasma frequency is 3.15 eV along b, 2.55 along c and 1.83 along a, with a root mean square of 2.57. On their own k-mesh, these sums have 0.85 states per eV and atom at the Fermi level.", "The resistivity times λ is 14.2 × 10⁻¹⁶ Ω m² along b, 23.1 along c and 37.2 along a, with a harmonic mean of 21.4."]}, "run_times": {"this_property": ["Our DFT code, r²SCAN single point with band energies, 5 runs (12 atoms, 144 k-points): from 13 s (bands at 60 k-points) to 25 s (bands at 320 k-points) on 16 vCPUs (AMD EPYC), summing to 92 s.", "BoltzTraP2, band interpolation and Boltzmann transport, 3 runs (12 atoms, 8 bands): from 2 s (60 irreducible k-points) to 3 s (132 irreducible k-points) on 4 vCPUs (AMD EPYC), summing to 7 s.", "Together these used 25 vCPU-minutes."]}}